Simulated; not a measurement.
{"formula": "CaLa3Ru", "space_group": "Cm", "property": "plasma frequency and Fermi velocity", "method": {"name": "r²SCAN", "program": "The DFT code and BoltzTraP2 26.3.1", "known_error": "In our tests on 28 metals, its plasma frequencies missed the measured ones by 13% in the median and were mostly too high, most of all in the magnets Fe and FeSn, at 1.7 and 2.6 times the measured."}, "notes": ["BoltzTraP2 interpolated the bands from 3520 irreducible k-points. The sums over the Fermi surface are at 300 K, without spin–orbit coupling. The plasma frequency is Drude's, unscreened. All electrons are taken to have one mean free path λ, which isn't calculated. Correlations that make electrons heavier are left out."], "values": {"plasma_frequency_eV": 1.72, "rms_fermi_velocity_1e5_m_per_s": 2.16, "resistivity_times_mean_free_path_1e-16_ohm_m2": 39.7, "lowest_plasma_frequency_eV": 1.5, "highest_plasma_frequency_eV": 1.89, "resistivity_times_mean_free_path_along_best_axis_1e-16_ohm_m2": 36.4, "resistivity_times_mean_free_path_along_worst_axis_1e-16_ohm_m2": 48.0}, "structure": {"cell": {"a": 13.886, "b": 8.008, "c": 6.932, "beta": 109.2}, "sites": [["Ca", "2a", 0, 0, 0], ["Ca", "2a", 0.246, 0, 0.4882], ["La", "2a", 0.4987, 0, 0.9817], ["La", "2a", 0.7485, 0, 0.4918], ["La", "4b", 0.248, 0.2577, 0.9894], ["La", "4b", 0.4959, 0.2519, 0.4932], ["Ru", "2a", 0.6127, 0, 0.7279], ["Ru", "2a", 0.8797, 0, 0.2901]], "relaxed_in": "r²SCAN", "starting_structure": "a calculated one from the Alexandria database"}, "ground_state": {"method": "r²SCAN", "program": "dft", "energy_above_hull_meV_per_atom": 42, "magnetic_order": "none"}, "notes_on_the_results": {"notes": ["The plasma frequency is 1.89 eV at 27° from the normal to the ab plane, 1.74 along b and 1.50 at 5° from [10−1], with a root mean square of 1.72. On their own k-mesh, these sums have 0.88 states per eV and atom at the Fermi level.", "The resistivity times λ is 36.4 × 10⁻¹⁶ Ω m² at 27° from the normal to the ab plane, 36.7 along b and 48.0 at 5° from [10−1], with a harmonic mean of 39.7."]}, "run_times": {"this_property": ["r²SCAN single point with band energies, 11 runs (10 atoms, 135 k-points): from 12 s (bands at 66 k-points) to 4.0 min (bands at 1,173 k-points) on 16 vCPUs, summing to 21 min.", "BoltzTraP2, band interpolation and Boltzmann transport, 4 runs (10 atoms, 8 bands): from 2 s (66 irreducible k-points) to 5 s (1,098 irreducible k-points) on 4 vCPUs (AMD EPYC), summing to 12 s.", "BoltzTraP2, band interpolation and Boltzmann transport (10 atoms, 8 bands, 3,520 irreducible k-points): 37 s on 32 vCPUs (AMD EPYC).", "Together these used 6.0 vCPU-hours."]}}